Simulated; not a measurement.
{"formula": "YCoZn4", "space_group": "Pmma", "property": "Bader charges", "method": {"name": "r²SCAN, with Bader's analysis of the density", "program": "our DFT code", "known_error": "In our tests on over 100 crystals, our DFT code's and VASP's mean charges of an element differed by 0.01 e in the median, and by about 0.3 e at most, in perchlorates, where our DFT code's match a calculation with all the electrons."}, "notes": ["Sites are numbered by element in the order of the structure's list, and are given only where an element's atoms differ by 0.05 e or more.", "A Bader charge is not an oxidation state: in a salt it's usually smaller, and in an alloy it also counts how the atoms share the space.", "Our own script averages the atoms' charges, and gives any maximum of the density on a bond between two like atoms of a non-metal or metalloid to those atoms.", "Electrons between the atoms, as in an electride, count as an atom's unless the density has a maximum there.", "The remaining notes are on the crystal's structure and ground state.", "r²SCAN puts the magnetic metals Cr, Fe and Co too low in energy beside many of their compounds, so one that has been made can seem unstable, most of all where that element is among its competing phases."], "caution": "The crystal's structure or ground state is in some doubt; see the notes after the results.", "values": {"mean_charges_e": {"Y": 1.6, "Co": -0.64, "Zn": -0.24}, "charges_of_unlike_sites_e": {"Zn1": -0.08, "Zn2": -0.22, "Zn3": -0.33}, "mean_basin_volumes_Å3": {"Y": 16.1, "Co": 14.8, "Zn": 16.6}}, "structure": {"cell": {"a": 7.382, "b": 3.937, "c": 6.697}, "sites": [["Y", "2e", 0.25, 0, 0.3895], ["Co", "2e", 0.25, 0, 0.7859], ["Zn", "2a", 0, 0, 0], ["Zn", "2f", 0.25, 0.5, 0.0404], ["Zn", "4j", 0.063, 0.5, 0.6963]], "relaxed_in": "r²SCAN", "starting_structure": "a calculated one from the Alexandria database"}, "ground_state": {"method": "r²SCAN", "program": "our DFT code", "energy_above_hull_meV_per_atom": 100, "magnetic_order": "antiferromagnetic"}, "notes_on_the_results": {"notes": ["The remaining notes are on the crystal's structure and ground state.", "Only some starts reach its moments, and DFT often gives such a metal moments that the real one lacks, so this one's may not be real."]}, "run_times": {"this_property": ["Our DFT code, r²SCAN single point with Bader charges (24 atoms, 240 k-points, spin-polarised): 2.3 min on 16 vCPUs (AMD EPYC)."]}}